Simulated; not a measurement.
{"formula": "Ba3InNb2O9", "space_group": "P-3m1", "property": "magnetic ground state among collinear orders", "method": {"name": "r²SCAN", "program": "dft", "known_error": "On oxides and halides that come out as metals without a U in our tests, it told rightly whether a magnet has a net moment or is an antiferromagnet in 25 of 44, and gave moments to 32 of 38 that have no magnetic order. Its competing phases and elements may have used any of our builds. Put on one zero, their energies agreed within 0.13 meV per atom in nine of ten, but about one magnetic run in fifty ended in another state."}, "notes": ["The moments are spins alone, and a site's is that within a sphere whose radius is about 0.4 of its atom's shortest bond.", "Without a U, r²SCAN can turn an insulating oxide or halide with moments into a metal.", "r²SCAN can give a metal moments that are too large, or that the real one lacks, and can choose the wrong order."], "caution": "Some of these results are doubtful; see the notes after them.", "values": {"magnetic_order": "antiferromagnetic", "kind_of_order_is_decided_in_this_method": false, "net_moment_μB_per_formula_unit": 0.0, "site_moments_μB": {"Nb": [0.23, -0.23]}, "list_of_orders": [{"order": "parallel spins", "energy_meV_per_magnetic_atom": 0}, {"order": "the ground state's order (spins opposed in none of the Nb–Nb pairs at 5.85 Å and all at 5.88 Å)", "energy_meV_per_magnetic_atom": 5.7}, {"order": "no moments", "energy_meV_per_magnetic_atom": 16.1}]}, "structure": {"cell": {"a": 5.853, "c": 7.169}, "sites": [["Ba", "1a", 0, 0, 0], ["Ba", "2d", "1/3", "2/3", 0.3374], ["In", "1b", 0, 0, 0.5], ["Nb", "2d", "1/3", "2/3", 0.8354], ["O", "3e", 0.5, 0, 0], ["O", "6i", 0.1725, 0.8275, 0.6761]], "relaxed_in": "r²SCAN", "starting_structure": "a calculated one from the Alexandria database"}, "ground_state": {"method": "r²SCAN", "program": "dft", "energy_above_hull_meV_per_atom": 50}, "notes_on_the_results": {"notes": ["By their coarse meshes of k-points, the list's energies can be several meV off.", "The magnetic order is undecided, since the lowest states are too close to rank with confidence. One of them has a net moment of 1.0 μB per formula unit, and the values are for another. Spins are parallel out to 5.85 Å, and opposed in all of the Nb–Nb pairs at 5.88 Å and in 2/5 at 7.16 Å. The spins form (001) layers 2.4 to 4.8 Å apart, two up and two down. The pairs that O bridges at over 140° are Nb–O–Nb at 4.12 Å (180°), all parallel.", "This is the lowest state found from nine collinear starts. The list's distances and energies, per Nb, are from rougher runs with fewer k-points, on the structure relaxed from parallel spins. With the full k-points, and relaxed only where that promised a gain, this state lies 2.9 meV per Nb below parallel spins. Relaxing this order promised next to no gain, so its structure is the one to which the parallel start relaxed.", "The Nb ions lie on a symmetry axis and, by a rough count from the net moment, may have their d level partly filled, and no run started from a Jahn–Teller distortion that alternates from ion to ion. So r²SCAN could have missed a gap that needs such a distortion, or an order of the orbitals or charges.", "The ground state's Fermi level lies about 0.3 eV above a gap of about 3.2 eV, with 2 electrons between them for every 30 atoms."]}}